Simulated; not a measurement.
{"formula": "GdAlO3", "space_group": "Pm-3m", "property": "electric field gradients and quadrupole couplings", "method": {"name": "r²SCAN", "program": "dft", "known_error": "In our tests on 74 crystals, none a known magnet or with a U, 83 quadrupole couplings lay typically 10% from the measured ones, but small ones can be far off, and in four salts with nearly degenerate d orbitals Fe's Mössbauer splittings were mostly 1.6 to 3 times too large."}, "notes": ["The gradients are for atoms at rest. Vzz is the tensor's principal value of largest size. A coupling is the size of eQVzz/h, for the isotope's tabulated quadrupole moment Q (Stone, IAEA, INDC(NDS)-0833, 2021).", "Spin–orbit coupling is left out, which can move the gradients at and beside Gd. In our tests it moved some heavy elements' by next to nothing, and Bi's in Bi₂Se₃ by over half.", "The gradients are those of the magnetic state, whose order, uneven filling of the orbitals or slight distortion can give a site a gradient or an asymmetry that the structure's symmetry forbids. Where it makes a site's atoms differ, the largest is given. An NQR line leaves out the hyperfine field of that order, which would split it.", "The remaining notes are on the crystal's structure and ground state.", "The gap in r²SCAN is typically 20 to 30% too narrow, by our tests.", "r²SCAN can choose the wrong magnetic order, or give one to a crystal that really has none."], "structure": {"cell": {"a": 3.705}, "sites": [["Gd", "1a", 0, 0, 0], ["Al", "1b", 0.5, 0.5, 0.5], ["O", "3c", 0, 0.5, 0.5]], "relaxed_in": "r²SCAN", "starting_structure": "a calculated one from the Materials Project"}, "values": {"sites": {"Gd": {"Vzz_1e21_V_per_m2": 0.0}, "Al": {"Vzz_1e21_V_per_m2": 0.0}, "O": {"Vzz_1e21_V_per_m2": 0.094, "asymmetry": 0.0, "Vzz_axis": "along ⟨100⟩ (towards a neighbouring Al)", "isotope": "17O", "quadrupole_coupling_size_MHz": 0.058, "highest_NQR_line_MHz": 0.017}}}, "ground_state": {"method": "r²SCAN", "program": "dft", "energy_above_hull_meV_per_atom": 70, "magnetic_order": "antiferromagnetic"}, "notes_on_the_results": {"notes": ["Among the atoms of O, Vzz lies along 3 different directions.", "By Löwdin's projections, O's p orbital along the axis of Vzz holds 1.70 electrons, and the two across it 1.71 each on average. These counts move charge from anions to cations, so they compare only between sites with like neighbours, and to about 0.03 electron. In our tests an imbalance of under 0.2 electron followed the gradient poorly.", "The remaining notes are on the crystal's structure and ground state.", "The crystal lies 70 meV per atom above another structure of this formula, a measured one (COD 2014561) in space group Pnma."]}, "run_times": {"this_property": ["r²SCAN single point with electric field gradients (10 atoms, 7×7×7 k-mesh, spin-polarised): 10 s on 4 vCPUs (AMD EPYC).", "r²SCAN single point (10 atoms, 7×7×7 k-mesh, spin-polarised): 9 s on 4 vCPUs (AMD EPYC).", "Together these used 76 vCPU-seconds."]}}